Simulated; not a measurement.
{"formula": "PbIBr2", "space_group": "C2/m", "property": "relaxed structure and formation energy", "method": {"name": "r²SCAN+rVV10", "program": "dft", "known_error": "On layered crystals in our tests, it missed measured formation enthalpies by 0.08 eV per atom and volumes by 1.9% on average. Its competing phases and elements may have used any of our builds. Put on one zero, their energies agreed within 0.13 meV per atom in nine of ten, but about one magnetic run in fifty ended in another state."}, "notes": ["A learned potential took the relaxation's first steps, and DFT finished it. No distortion of lower symmetry was looked for, except any that an order of spins or orbitals brings, so the crystal may be unstable against one.", "The values with spin–orbit coupling rest on a further run, with no atom moved. All the others leave it out. In our tests on four compounds of Pb, formation energies lay 0.12 eV per atom below measured enthalpies on average without the coupling, and 0.03 below with it.", "The hull is built from a list of measured and predicted phases of these elements, in the same method. Most of those were relaxed by a learned potential and then loosely by DFT, which in a few left the potential's cell as it was.", "Without spin–orbit coupling, which lowers free atoms of Tl, Pb, Bi and Po, the cohesive energy is too high.", "A label such as Br1 counts that element's sites, in the structure's order.", "The formation energy is relative to fcc Pb, solid I₂ and solid Br₂.", "Our list of phases has no other structure of this formula, so none was compared.", "The gap of a halide in r²SCAN+rVV10 is typically 25 to 35% too narrow, by our tests.", "With spin–orbit coupling a gap in r²SCAN+rVV10 is usually too narrow, so it needn't be nearer the real one than the gap without."], "values": {"formation_energy_eV_per_atom": -0.742, "energy_above_hull_meV_per_atom": 49, "cohesive_energy_eV_per_atom": 2.62, "band_gap_eV": 1.87, "gap_is_direct": false, "least_direct_gap_eV": 1.94, "density_g_per_cm3": 5.13, "volume_Å3_per_atom": 39.97, "magnetic_order": "none", "formation_energy_with_spin_orbit_eV_per_atom": -0.67, "band_gap_with_spin_orbit_eV": 1.7, "least_direct_gap_with_spin_orbit_eV": 1.76, "dimensions_of_bonding": 2, "is_polar": false, "nearest_neighbours_Å": {"I–I": 2.73, "Pb–Br": 2.97}, "neighbours": {"Pb": "6 Br at 2.97 to 3.28 Å and 1 I at 3.43 Å", "I": "1 I at 2.73 Å, 1 Br at 3.25 Å and 1 Pb at 3.43 Å", "Br1": "3 Pb (2 at 3.04 and 1 at 3.28 Å) and 1 I at 3.25 Å", "Br2": "3 Pb (1 at 2.97 and 2 at 3.06 Å)"}, "lowest_mixture_of_other_formulas": [{"formula": "PbBr2", "space_group": "Pnma", "share_of_atoms": 0.75, "formation_energy_eV_per_atom": -1.055, "structure_is_from": "the Materials Project"}, {"formula": "I2", "share_of_atoms": 0.25}], "energy_above_that_mixture_meV_per_atom": 49}, "structure": {"cell": {"a": 20.1, "b": 4.448, "c": 8.098, "beta": 117.97}, "sites": [["Pb", "4i", 0.2262, 0, 0.233], ["I", "4i", 0.0402, 0, 0.9034], ["Br", "4i", 0.1737, 0, 0.7835], ["Br", "4i", 0.3413, 0, 0.6326]], "relaxed_in": "r²SCAN+rVV10", "before_relaxation": {"source": "a calculated one from the Alexandria database", "space_group": "C2/m", "cell": {"a": 20.196, "b": 4.632, "c": 8.253, "beta": 114.07}, "sites": [["Pb", "4i", 0.2263, 0, 0.2411], ["I", "4i", 0.0488, 0, 0.9216], ["Br", "4i", 0.1812, 0, 0.8034], ["Br", "4i", 0.338, 0, 0.6177]]}}, "notes_on_the_results": {"notes": ["Through its 1 I and 6 Br, Pb shares edges with 6 Pb.", "The strongest bonds, judged by their lengths, form layers and separate I₂ groups, and the shortest contact between those is I–Br at 3.25 Å.", "No moments survive from a start with parallel spins.", "The band gap is indirect, from the zone-boundary point k = (0, 0, 0.5) to a point near k = (0.05, 0.35, −0.47). The least direct gap lies at a point near k = (0.21, 0, 0.25). Here k is in the reciprocal axes of the conventional cell."]}, "run_times": {"relaxation_and_ground_state": ["The learned potential PET-MAD, first guess at the structure, which DFT may not use (8 atoms): 9 s on 4 vCPUs (Intel Xeon).", "r²SCAN+rVV10 single point, 2 runs (8 atoms): 8 s (24 k-points) and 15 s (36 k-points, spin-polarised) on 4 vCPUs (AMD EPYC).", "r²SCAN+rVV10 relaxation, 2 runs (8 atoms): 9 s (135 k-points, 2 steps) and 13 s (36 k-points, 9 steps) on 16 vCPUs (AMD EPYC).", "r²SCAN+rVV10 single point with band energies, 2 runs (8 atoms, 36 k-points): 8 s (bands at 87 k-points) and 8 s (bands at 63 k-points) on 16 vCPUs (AMD EPYC).", "r²SCAN+rVV10 single point with band energies (8 atoms, 36 k-points, bands at 26 k-points): 11 s on 4 vCPUs (AMD EPYC).", "r²SCAN+rVV10+SOC single point with band energies, 2 runs (8 atoms, 24 k-points): 9 s (bands at 13 k-points) and 10 s (with a search for the band edges over many further k-points) on 16 vCPUs (AMD EPYC).", "Together these used 18 vCPU-minutes."]}}